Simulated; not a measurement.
{"formula": "Ge2ON2", "space_group": "Cmc2_1", "property": "point defect", "of": {"defect": "S on N's site"}, "method": {"name": "r²SCAN supercell at one k-point, searched from several starting structures in PBEsol, relaxed in VASP, given its energies by single points in our DFT code, corrected for its size, and set against HSE06's band edges", "program": "VASP 6.6.1 for the supercells' structures, with our DFT code for their energies, our DFT code for the band edges and the permittivity, and pydefect 0.10.1 for the correction", "known_error": "Twenty donors' levels were 0.15 eV from measured ones on average, but the seven deeper than 0.1 eV were 0.4 off and the worst 1.4; formation energies were 0.5 eV off for Schottky and Frenkel pairs, nearly all in halides, and a like calculation of neutral oxygen vacancies was 0.8 eV off. All those tests but the oxygen vacancies' had VASP's energies for the supercells, and not our DFT code's. The cells weren't relaxed again in our DFT code, which would usually change the energies only slightly."}, "notes": ["Charges from +1 to −1 were calculated, in a supercell of 60 atoms whose images lie 9.8 Å apart. There, at one mean-value k-point, away from Γ, VASP relaxed twelve defect structures with PBEsol, and then, with r²SCAN, the best at each charge that the defect held. A relaxation stops, often at its first step in the second functional, once it is predicted to gain under 4 meV more in the first or 8 meV in the second, and that gain is counted. One that runs out of steps may have up to 50 meV left. The size correction (after Kumagai and Oba) uses a static permittivity of 6.6 to 7.6 by axis.", "The remaining notes are on the crystal's structure and ground state.", "The gap in r²SCAN is typically 20 to 30% too narrow, by our tests."], "caution": "Some of these results are doubtful; see the notes after them.", "structure": {"cell": {"a": 9.33, "b": 5.775, "c": 5.124}, "sites": [["Ge", "8b", 0.1751, 0.1542, 0], ["O", "4a", 0, 0.2404, 0.0817], ["N", "8b", 0.2083, 0.1283, 0.6508]], "relaxed_in": "r²SCAN", "starting_structure": "a measured one from the Crystallography Open Database"}, "values": {"host_band_gap_eV": 4.43, "stable_charges": [1, -1], "transition_levels": [{"charges": "+1/-1", "above_valence_band_eV": 3.67, "below_conduction_band_eV": 0.77}], "formation_energy_with_fermi_level_at_valence_band_top_eV": {"+1": -0.91, "-1": 6.42}, "formation_energy_with_fermi_level_in_mid_gap_eV": 1.31, "growth_for_these_energies": {"chemical_potentials_from_elements_at_0_K_eV": {"S": -0.6, "N": -0.29}, "in_equilibrium_with": ["elemental Ge", "solid Ge₃N₄ from the Materials Project", "solid GeS₂ from the Materials Project"]}}, "ground_state": {"method": "r²SCAN", "program": "our DFT code", "energy_above_hull_meV_per_atom": 4, "magnetic_order": "none"}, "notes_on_the_results": {"notes": ["Aligned by the mean electrostatic potential, HSE06's valence-band top lies 0.64 eV below r²SCAN's, and its conduction-band bottom 0.34 eV above r²SCAN's, whose gap is 3.45 eV with the supercell's settings. Unless it is said below, a deep level stays put while those edges move, so its depth changes by that edge's shift.", "The formation energies and levels are from single points in our DFT code with r²SCAN, at the same k-point, on the structures that VASP relaxed: the perfect cell's and the defect's at charges of +1, 0 and −1, and also as the trapped electron distorts it. The elements' energies are our DFT code's too, as the chemical potentials are. The structures, the spins, the orbitals that decide which states count and the relaxation that follows a capture are VASP's. So are r²SCAN's own gap and band edges above.", "The level (+1/−1) takes more than one electron at once (negative U), and there the charge 0 lies 0.24 eV higher with its electron self-trapped (and its self-interaction taken out).", "At a charge of +1, it has 3 Ge at 2.22 to 2.27 Å, where N had 3 Ge at 1.83 Å, and lies 0.7 Å off the site. At a charge of −1, it has 2 Ge at 2.14 Å and 1 O at 2.60 Å, where N had 3 Ge at 1.83 Å (of which 1 Ge is now 3.17 Å away), and lies 0.5 Å off the site, and one Ge atom has moved 1.5 Å away from the defect's site.", "By these energies the crystal can't form from N₂ and O₂ at 1000 K and 1 bar (−1.03 eV for N and −1.10 eV for O), so, of the growths that its competing phases allow, the one that needs the least of those gases is taken, whether or not it is the best. These energies put the crystal 4 meV per atom above its competing phases of other formulas, which is within the functional's error, so it is taken as level with them, which narrows the chemical potentials' range or fixes them.", "The following capture's numbers are only for information, and aren't settled, since one of its two states is never stable. At a charge of 0 the defect can capture a hole from the valence-band top, which frees 3.90 eV. The atoms then move, by 4.3 amu^½ Å in mass-weighted distance, and give 1.49 eV to phonons, so the emission peaks at 2.41 eV. Of that relaxation, 0.25 eV is the correction for the cell's size, mostly for the ions' polarisation beyond it. The motion and its forces are only those within the cell. By the forces that set off that motion, the phonons' mean energy is 51 meV, and so the Huang–Rhys factor is 29. That makes the band 0.65 eV wide at half its height in the cold, and 0.75 eV at 300 K. The two states' parabolas cross 0.98 eV up, which is the classical barrier to capture without light. Any error in HSE06's gap passes into these energies. This capture is at the level (+1/0), 3.90 eV above the valence-band top and 0.53 eV below the conduction-band bottom. That isn't among the levels above, since the state at a charge of 0 misses being stable by 0.24 eV where it comes nearest. In that state the electron traps itself. 38% of its orbital is on one Ge, with 20% on one S, 12% on one O and 7% on one N nearby. The Ge's bond to O, of 1.75 Å, lengthens by 0.06 Å, its 2 bonds to N, of 1.82 Å, lengthen by 0.08 Å, and its bond to S, of 2.27 Å, lengthens by 0.25 Å. The Ge moves 0.25 Å relative to those neighbours.", "With the Fermi level at the valence-band top, the formation energy is 3.00 eV at a charge of 0. By these runs that charge is never stable.", "With the Fermi level less than 0.91 eV above the valence-band top its energy is below zero, so it would form until it had pushed the Fermi level back.", "Only the nearest neighbours are listed, so longer bonds may be left out. HSE06 often makes so wide a gap too narrow, by a few tenths of an eV or, in the widest, by over 2 eV, so levels may lie further from one edge or both than is given, and one just inside the true gap may be missed. The edges' error also passes into the formation energies of charged states, and of those with a shallow or localised carrier.", "The remaining notes are on the crystal's structure and ground state.", "Only estimates put some other structures of this formula higher, so one may still be lower. They rest partly on a stored DFT result in VASP's r²SCAN, shifted by a fit to the scale of our DFT code's r²SCAN, and partly on structures that a learned potential relaxed, and DFT didn't."]}, "run_times": {"this_property": ["Our DFT code, r²SCAN single point, 6 runs: from 11 s (10 atoms, 72 k-points) to 72 s (60 atoms, 1 k-point, spin-polarised) on 4 vCPUs, summing to 3.8 min.", "Our DFT code, HSE06 single point with band energies (10 atoms, 48 k-points, bands at 2 k-points): 41 s on 16 vCPUs (AMD EPYC).", "Our DFT code, r²SCAN single point with band energies, 2 runs (10 atoms, 180 k-points): 15 s (bands at 4 k-points) and 22 s (bands at 16 k-points) on 4 vCPUs.", "Our DFT code, r²SCAN DFPT Γ-point phonons, permittivity and Born charges with their ground state (10 atoms, 72 k-points, further k-points of its own for the field's response): 11 s on 16 vCPUs (AMD EPYC).", "pydefect, finite-size charge corrections, 16 runs: 2 to 4 s each on 4 vCPUs, summing to 39 s.", "Its runs, timed or not, include those on the perfect crystal, and any on an element, but not those behind its hull of competing phases."]}}